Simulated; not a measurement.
{"formula": "ZnO", "space_group": "P6_3mc", "property": "Bader charges", "method": {"name": "r²SCAN, with Bader's analysis of the density", "program": "our DFT code", "known_error": "In our tests on over 100 crystals, our DFT code's and VASP's mean charges of an element differed by 0.01 e in the median, and by about 0.3 e at most, in perchlorates, where our DFT code's match a calculation with all the electrons."}, "notes": ["A Bader charge is not an oxidation state: in a salt it's usually smaller, and in an alloy it also counts how the atoms share the space.", "Our own script averages the atoms' charges, and gives any maximum of the density on a bond between two like atoms of a non-metal or metalloid to those atoms.", "The remaining notes are on the crystal's structure and ground state.", "A crystal with this formula and space group has been made, but this one began from another, predicted structure, and needn't have the same arrangement of atoms.", "The gap of an oxide of Zn, Cd, In or tetravalent Sn in r²SCAN is often half the real one."], "values": {"mean_charges_e": {"Zn": 1.28, "O": -1.28}, "mean_basin_volumes_Å3": {"Zn": 10.5, "O": 13.1}}, "structure": {"cell": {"a": 3.223, "c": 20.989}, "sites": [["Zn", "2a", 0, 0, 0], ["Zn", "2b", "1/3", "2/3", 0.1251], ["Zn", "2b", "1/3", "2/3", 0.3749], ["Zn", "2b", "1/3", "2/3", 0.7501], ["O", "2a", 0, 0, 0.094], ["O", "2b", "1/3", "2/3", 0.2191], ["O", "2b", "1/3", "2/3", 0.469], ["O", "2b", "1/3", "2/3", 0.8439]], "relaxed_in": "r²SCAN", "starting_structure": "a calculated one from the Open Quantum Materials Database"}, "ground_state": {"method": "r²SCAN", "program": "our DFT code", "energy_above_hull_meV_per_atom": 7, "magnetic_order": "none"}, "notes_on_the_results": {"notes": ["The remaining notes are on the crystal's structure and ground state.", "The crystal lies 7 meV per atom above another structure of this formula, a measured one (COD 2300450) in space group P6_3mc too but with its atoms arranged differently."]}, "run_times": {"this_property": ["Our DFT code, r²SCAN single point with Bader charges (16 atoms, 288 k-points): 28 s on 4 vCPUs (Intel Xeon)."]}}